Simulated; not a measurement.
{"formula": "Na4PdP2S8", "space_group": "P-1", "property": "spin–orbit splittings at the band edges", "method": {"name": "r²SCAN with spin–orbit coupling", "program": "dft", "known_error": "In our tests on 11 semiconductors with no atom heavier than tellurium, r²SCAN's split-off energies were typically 5% under the measured ones (in Carrier and Wei, arXiv:cond-mat/0403409), while its gaps are usually too narrow, and its spin splittings have had only one test against measurement (Sakano et al., arXiv:1205.3005)."}, "notes": ["The bands, and so the gap, were made self-consistent with spin–orbit coupling, with no atom moved.", "The crystal has an inversion, which with time reversal keeps every level twofold, so no band's spins are split.", "Coordinates of k are in the reciprocal axes of the conventional cell.", "The remaining notes are on the crystal's structure and ground state.", "The gap in r²SCAN is typically 20 to 30% too narrow, by our tests."], "structure": {"cell": {"a": 5.997, "b": 6.96, "c": 8.129, "alpha": 89.21, "beta": 87.77, "gamma": 88.42}, "sites": [["Na", "2i", 0.2514, 0.8288, 0.5532], ["Na", "2i", 0.2602, 0.398, 0.1379], ["Pd", "1a", 0, 0, 0], ["P", "2i", 0.1848, 0.2807, 0.7247], ["S", "2i", 0.1406, 0.7952, 0.2087], ["S", "2i", 0.2449, 0.5475, 0.8061], ["S", "2i", 0.2539, 0.2372, 0.4832], ["S", "2i", 0.3412, 0.0728, 0.8686]], "relaxed_in": "r²SCAN", "starting_structure": "a calculated one from the Open Quantum Materials Database"}, "values": {"r²SCAN_gap_without_the_coupling_eV": 1.85, "r²SCAN_gap_with_the_coupling_eV": 1.85, "valence_top_at": "near k = (0.29, −0.04, 0.08)", "conduction_bottom_at": "near k = (0.5, 0.19, −0.06)", "valence_spin_splitting_meV": 0, "valence_spin_splitting_coefficient_α_eV_Å": 0, "conduction_spin_splitting_meV": 0, "conduction_spin_splitting_coefficient_α_eV_Å": 0}, "ground_state": {"method": "r²SCAN", "program": "dft", "energy_above_hull_meV_per_atom": 0, "magnetic_order": "none"}, "notes_on_the_results": {"notes": ["Without the coupling, neither edge is a threefold level that lies clear of the other bands, so no split-off energy is given."]}, "run_times": {"this_property": ["r²SCAN+SOC single point with band energies (15 atoms, 32 k-points, with a search for the band edges over many further k-points): 22 s on 16 vCPUs (AMD EPYC)."]}}